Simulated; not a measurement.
{"formula": "Ga2SiS", "space_group": "I-42d", "property": "point defect", "of": {"defect": "Gd on Ga's site"}, "method": {"name": "r²SCAN supercell at one k-point, searched from several starting structures in PBEsol, relaxed in VASP, given its energies by single points in our DFT code, corrected for its size, and set against HSE06's band edges, with the 4f electrons of Gd held in the core, as many as Gd³⁺ has, but only in VASP", "program": "VASP 6.6.1 for the supercells' structures, with our DFT code for their energies, our DFT code for the band edges and the permittivity, and pydefect 0.10.1 for the correction", "known_error": "This sort of defect wasn't checked systematically, but donors' levels deeper than 0.1 eV were 0.4 eV from measured ones on average, and anion vacancies' 0.6 eV; any level at which the 4f shell of Gd gains or loses an electron is missing, and so is any charge that needs one; formation energies were 0.5 eV off for Schottky and Frenkel pairs, nearly all in halides, and a like calculation of neutral oxygen vacancies was 0.8 eV off. All those tests but the oxygen vacancies' had VASP's energies for the supercells, and not our DFT code's. The cells weren't relaxed again in our DFT code, which would usually change the energies only slightly. A capture's relaxation and emission peak are more sensitive to that."}, "notes": ["Charges from +2 to −2 were calculated, in a supercell of 48 atoms whose images lie 10.4 Å apart. There, at one mean-value k-point, away from Γ, VASP relaxed 19 defect structures with PBEsol, and then, with r²SCAN, the best at each charge that the defect held. A relaxation stops, often at its first step in the second functional, once it is predicted to gain under 4 meV more in the first or 8 meV in the second, and that gain is counted. One that runs out of steps may have up to 50 meV left. The size correction (after Kumagai and Oba) uses a static permittivity of 13.5 to 14.8 by axis.", "The remaining notes are on the crystal's structure and ground state.", "The gap in r²SCAN is typically 20 to 30% too narrow, by our tests."], "caution": "Some of these results are doubtful; see the notes after them.", "values": {"host_band_gap_eV": 2.12, "stable_charges": null, "transition_levels": [{"charges": "+2/+1", "above_valence_band_eV": null, "below_conduction_band_eV": null}, {"charges": "+1/0", "above_valence_band_eV": 0.55, "below_conduction_band_eV": 1.57}, {"charges": "0/-1", "above_valence_band_eV": 1.92, "below_conduction_band_eV": 0.19}], "formation_energy_with_fermi_level_at_valence_band_top_eV": {"+2": null, "+1": 2.5, "0": 3.04, "-1": 4.96, "-2": 7.42}, "formation_energy_with_fermi_level_in_mid_gap_eV": 3.04, "growth_for_these_energies": {"favours_the_defect": "most", "chemical_potentials_from_elements_at_0_K_eV": {"Gd": -3.56, "Ga": 0.0}, "in_equilibrium_with": ["the phases into which the crystal would decompose, in its place", "elemental Ga", "solid GaS from the Materials Project", "solid Gd₂S₃ from the Materials Project"]}, "unpaired_electrons_outside_4f_shells": {"+2": null, "+1": 1, "0": 0, "-1": 1}}, "structure": {"cell": {"a": 5.536, "c": 11.236}, "sites": [["Ga", "8d", 0.2392, 0.25, 0.125], ["Si", "4a", 0, 0, 0], ["S", "4b", 0, 0, 0.5]], "relaxed_in": "r²SCAN", "starting_structure": "a calculated one from the Alexandria database"}, "ground_state": {"method": "r²SCAN", "program": "our DFT code", "energy_above_hull_meV_per_atom": 51, "magnetic_order": "none"}, "notes_on_the_results": {"notes": ["Aligned by the mean electrostatic potential, HSE06's valence-band top lies 0.23 eV below r²SCAN's, and its conduction-band bottom 0.19 eV above r²SCAN's, whose gap is 1.70 eV with the supercell's settings. Unless it is said below, a deep level stays put while those edges move, so its depth changes by that edge's shift.", "The formation energies and levels are from single points in our DFT code with r²SCAN, at the same k-point, on the structures that VASP relaxed: the perfect cell's and the defect's at charges of +2, +1, 0, −1 and −2. The elements' energies are our DFT code's too, as the chemical potentials are. The structures, the spins, the orbitals that decide which states count and the relaxation that follows a capture are VASP's. So are r²SCAN's own gap and band edges above. In our DFT code, Gd's seven 4f electrons are in the valence, with their spins parallel to any others.", "At a charge of 0, it has 2 S at 2.63 Å and 2 Si at 2.74 to 2.92 Å, where Ga had 2 Si at 2.38 Å and 2 S at 2.44 Å, and lies 1.0 Å off the site. At a charge of −1, with one unpaired electron and 45% of the atoms' spin on one Gd, it has 2 S at 2.64 Å and 2 Si at 2.85 Å, where Ga had 2 Si at 2.38 Å and 2 S at 2.44 Å, and lies 1.1 Å off the site. At a charge of +1, with one unpaired electron and 67% of the atoms' spin on one Gd and one Si, it has 2 S at 2.61 to 2.65 Å and 2 Si at 2.82 to 2.92 Å, where Ga had 2 Si at 2.38 Å and 2 S at 2.44 Å, and lies 1.0 Å off the site. At a charge of +2, it has 2 S at 2.64 to 2.68 Å and 2 Si at 2.89 to 2.99 Å, where Ga had 2 Si at 2.38 Å and 2 S at 2.44 Å, and lies 0.9 Å off the site, and one Si atom has moved 1.1 Å away from the defect's site, and two Si have formed a bond of 2.48 Å.", "At a charge of −2 it or the atoms near it can rearrange, but the best such structure that was found misses being stable by 0.35 eV where it comes nearest: it has 2 S at 2.60 to 2.78 Å, 2 Si at 2.78 to 2.93 Å and 2 Ga at 3.13 Å, where Ga had 2 Si at 2.38 Å and 2 S at 2.44 Å, and lies 1.2 Å off the site, and one S atom has moved 1.2 Å away from the defect's site.", "These energies put the crystal 51 meV per atom above its competing phases of other formulas, so it is taken as level with them, which narrows the chemical potentials' range or fixes them.", "In VASP the 4f electrons of Gd are held in the core, so any band edge, level or trapping that they would bring is left out.", "No growth is in equilibrium with so unstable a crystal. Its own atoms' chemical potentials are on average 0.05 eV higher than those that are used, and one element's may be many times that, which would shift the formation energies, but not the levels.", "The charge +1 came out stable by no more than this method's error, so it may not be stable at all. An electron that might trap itself beside it wasn't sought. This Gd has no valence electron left to give once the defect's charge is 0, so at +2 the further holes are on the host's atoms. Only the nearest neighbours are listed, so longer bonds may be left out.", "With two or more holes, this defect may have a lower structure than the search found, since the atoms around it can then bond or move in more ways than were tried. So the values that this is likeliest to change aren't given, and the others are for the structures that were found."]}, "run_times": {"this_property": ["Our DFT code, r²SCAN single point (8 atoms, 75 k-points): 6 s on 4 vCPUs (AMD EPYC).", "Our DFT code, HSE06 single point with band energies (8 atoms, 75 k-points, bands at 2 k-points): 42 s on 16 vCPUs (AMD EPYC).", "Our DFT code, r²SCAN single point with band energies (8 atoms, 147 k-points, bands at 4 k-points): 6 s on 4 vCPUs (Intel Xeon 6975P-C).", "Our DFT code, r²SCAN DFPT Γ-point phonons, permittivity and Born charges with their ground state (8 atoms, 5×5×5 k-mesh, 9×9×9 k-mesh for the density and further k-points of its own for the field's response): 46 s on 16 vCPUs (AMD EPYC).", "pydefect, finite-size charge corrections, 24 runs: 2 to 4 s each on 4 vCPUs, summing to 60 s.", "Our DFT code, r²SCAN single point, 6 runs (48 atoms, 1 k-point): from 16 s to 42 s (spin-polarised) on 4 vCPUs (Intel Xeon), summing to 3.4 min.", "Its runs, timed or not, include those on the perfect crystal, and any on an element, but not those behind its hull of competing phases."]}}